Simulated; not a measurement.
{"formula": "FeVO3", "space_group": "P2_1/c", "property": "band gap and magnetic moments under pressure", "method": {"name": "r²SCAN+U (U = 2.5 eV on Fe and 1 eV on V), from cells of slightly less and more volume with the shape and atoms relaxed, at 0 K", "program": "dft", "known_error": "In our tests of r²SCAN on nine mostly stiff crystals without moments, the gap's dE/d ln V was on average 1.0 eV from the measured one and its dE/dP 7 meV per GPa, though a soft crystal's error per GPa can be many times that, and those tests say nothing of a magnet's slopes."}, "notes": ["The remaining notes are on the crystal's structure and ground state.", "In our tests on oxides, the gap in r²SCAN with a U missed measured ones by 0.5 eV on average, and was about as often too wide as too narrow.", "r²SCAN+U can choose the wrong magnetic order, or give one to a crystal that really has none."], "caution": "Some of these results are doubtful; see the notes after them.", "values": {"gap_slope_with_pressure_meV_per_GPa": null, "gap_slope_with_log_volume_eV": null, "least_direct_gap_slope_with_log_volume_eV": null, "log_moment_slope_with_log_volume": 0.15, "hydrostatic_bulk_modulus_GPa": 160}, "structure": {"cell": {"a": 6.057, "b": 5.113, "c": 6.966, "beta": 98.2}, "sites": [["Fe", "4e", 0.201, 0.2258, 0.2371], ["V", "4e", 0.3817, 0.7509, 0.4094], ["O", "4e", 0.1164, 0.6412, 0.8346], ["O", "4e", 0.2973, 0.0953, 0.9929], ["O", "4e", 0.438, 0.5682, 0.1626]], "relaxed_in": "r²SCAN+U (U = 2.5 eV on Fe and 1 eV on V)", "starting_structure": "a calculated one from the Open Quantum Materials Database"}, "ground_state": {"method": "r²SCAN+U", "program": "dft", "energy_above_hull_meV_per_atom": 34, "band_gap_eV": 1.26, "magnetic_order": "antiferromagnetic"}, "notes_on_the_results": {"notes": ["With 2% less and more volume (steps of 0.02 in ln V), and the shape and atoms relaxed, in the same magnetic order, the pressure changes by +3.32 and −3.09 GPa, which is a bulk modulus of 160 GPa. Each 1% of volume changes a by 0.48%, b by 0.32% and c by 0.26%, and the angles too.", "The r²SCAN+U gap changes by −6 meV when squeezed and by +17 meV when stretched. Those make no single slope. The squeezed side alone gives a dE/d ln V of 0.32 eV and the stretched side 0.86, and neither counts as a result.", "The least direct gap changes by −7 meV when squeezed and by +17 meV when stretched. Those make no single slope. The squeezed side alone gives a dE/d ln V of 0.36 eV and the stretched side 0.83, and neither counts as a result.", "The integral of the spin density's size, which is 0.99 μB per atom, changes by −0.30% when squeezed and by +0.30% when stretched, so d ln m/d ln V is 0.15.", "The remaining notes are on the crystal's structure and ground state.", "The crystal lies 34 meV per atom above another structure of this formula, one built by analogy with a form of FeCrO₃, in space group R-3."]}, "run_times": {"this_property": ["r²SCAN+U relaxation in a fixed cell, 7 runs (40 atoms, 96 k-points, spin-polarised): from 98 s (2 steps) to 17 min (6 steps) on 16 vCPUs, summing to 42 min.", "r²SCAN+U single point with band energies, 3 runs (40 atoms, 96 k-points, bands at 34 k-points, spin-polarised): 47 s to 1.9 min each on 16 vCPUs (Intel Xeon), summing to 4.2 min.", "Together these used 12 vCPU-hours."]}}